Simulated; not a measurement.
{"material": "amorphous Sn₅₆In₄₄ oxide", "family": "amorphous oxide semiconductors", "design": {"base": "In", "second": "Sn", "second_percent": 56, "third": null, "third_percent": 0, "fourth": null, "fourth_percent": 0}, "nominal_atomic_percent": {"In": 15.83, "O": 64.03, "Sn": 20.14}, "method": "The learned potential PET-MAD-S 1.6 cooled 6 melts of about 101 atoms (starting temperature 3400 to 4300 K) at 75 to 280 K/ps, with its pressure corrected to DFT's, to 45% of their starting temperature, and then to 300 K in a few ps. r²SCAN+rVV10 then relaxed each glass's atoms and volume at 0 K. Springs kept the hot anions from pairing. So fast a quench leaves more disorder than a real glass has, and the composition may really crystallise or unmix. VASP then calculated the cells in r²SCAN+rVV10 at one k-point, without spin. A cell counts as relaxed if no force is over 0.15 eV/Å. A learned potential proposes how the ions follow a strain or a field, and directions in which it slides are pinned. That can leave one cell's modulus a fifth too high. The moduli are Voigt's averages, an upper bound. Neighbours are counted within 1.32 times the cation's usual distance to its three nearest anions, and their means are over the cations. The mean bond length averages each kind of bond's median. The formation energy is from the elements' crystals and molecules, whose runs had their own cutoff and k-meshes, with no correction. The electrons' responses are plain r²SCAN's. ε∞ is from our DFT code, by perturbation theory on a 3×3×3 mesh, with the cells as VASP had relaxed them. The ions' part of κ is VASP's, with Born charges from a finite field at one k-point. The spectrum is VASP's, of independent electrons on a 3×3×3 mesh, with the empty bands raised by HSE06's shift. Tauc's line is fitted where α is 30,000 to 200,000 per cm, and no gap is given where it ends well below the cells' lowest transitions. The index is at 633 nm, from our DFT code's ε∞, with that spectrum's dispersion.", "check_against_measurements": {"summary": "Against measurements on dense films and bulk glasses of oxides and oxynitrides, this method's mean error, and its root-mean-square error in a change, were: density 1% low and 5% (45 cases); Young's modulus 18% low and 21% (29 cases); index 1% high and 3% (34 cases); dielectric constant κ 3% low and 37% (76 cases); Tauc gap 13% low and 23% (31 cases, and 1 with no value). Over amorphous materials of all sorts, they were 1% high and 2% for 50 bond lengths, and 1% high and 13% for 53 coordination numbers. No formation energy or thermal conductivity was compared. Those cases had ε∞ from VASP's finite field at one k-point, so the index and κ with our DFT code's ε∞ haven't been compared with measurements.", "properties": {"density": {"bar": "met", "least_change_taken_as_resolved": "12%"}, "Young's modulus": {"bar": "missed, with an error in a change of 21% (23% among films), against a bar of 11% and 64% for predicting no change", "least_change_taken_as_resolved": "26%"}, "refractive index": {"bar": "missed, with an error in a change of 4.1% among films, against a bar of 3.5% and 19% for predicting no change", "least_change_taken_as_resolved": "7%"}, "dielectric constant κ": {"bar": "missed, with an error in a change of 37% (45% among films), against a bar of 15% and 90% for predicting no change", "least_change_taken_as_resolved": "57%"}, "mean bond length": {"bar": "missed, with an error in a change of 2.7% among films, against a bar of 2% and 22% for predicting no change", "least_change_taken_as_resolved": "4%"}, "mean coordination number": {"bar": "missed, with an error in a change of 13% (15% among films), against a bar of 10% and 69% for predicting no change", "least_change_taken_as_resolved": "17%"}}}, "density_g_per_cm3": {"mean": 6.724, "standard_error": 0.023, "cells": 6}, "youngs_modulus_gpa": {"mean": 127.335, "standard_error": 3.625, "cells": 6}, "refractive_index": {"mean": 2.15, "standard_error": 0.006, "cells": 4}, "static_dielectric_constant": {"mean": 15.331, "standard_error": 0.218, "cells": 4}, "mean_coordination": {"mean": 5.849, "standard_error": 0.035, "cells": 6}, "mean_bond_length_angstrom": {"mean": 2.112, "standard_error": 0.002, "cells": 6}, "formation_energy_ev_per_atom": {"mean": -1.772, "standard_error": 0.004, "cells": 6}, "reuss_lower_bound_on_youngs_modulus_gpa": 118.885, "neighbours": {"In": {"O": {"number": 5.792, "median_distance_angstrom": 2.165}}, "O": {"In": {"number": 1.433, "median_distance_angstrom": 2.165}, "Sn": {"number": 1.853, "median_distance_angstrom": 2.071}}, "Sn": {"O": {"number": 5.893, "median_distance_angstrom": 2.071}}}, "notes_on_the_results": {"remarks": ["3 of the 6 melts showed Bragg peaks at first, and ended amorphous only when cooled again, faster.", "HSE06's highest filled and lowest empty levels at Γ, which may be a defect's, lie 2.16, 2.30, 2.13, 2.15 eV apart in the cells. It puts the six levels on each side of the gap 1.10 eV further apart, on average, than r²SCAN does.", "No Tauc gap is given, since the fitted line ends below the cells' lowest transitions.", "The cells' own indices are 2.165, 2.138, 2.146, 2.149, and those cells' mean density is 6.700 g/cm³."]}, "run_times": ["melt and quench on the learned potential PET-MAD-S 1.6, 6 runs (100 to 103 atoms): 2,362 to 6,273 s each on 16 vCPUs (AMD EPYC, Intel Xeon).", "r²SCAN response to a field in our DFT code, 4 runs (100 to 103 atoms): 27 to 35 s each on one H100."]}